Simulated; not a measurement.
{"formula": "Cu2AlS3", "space_group": "Imm2", "property": "surface energy and work function", "of": {"face": "(0 3 1)", "terminations": ["half a plane of S, with Cu2Al at 0.76 Å beneath it as cut", "half a plane of S, with Cu2Al at 2.28 Å beneath it as cut"]}, "method": {"name": "r²SCAN on a slab", "program": "dft", "known_error": "In our r²SCAN tests, work functions were 0.2 eV too low on average and up to 0.7 (37 faces of 16 crystals), and five elements' mean surface energies within 21% of measurement; compounds' are untested."}, "notes": ["The surface stress is rough: in our test on one face of a metal, it went from 0.8 to 1.9 N/m with the mesh and the thickness.", "The cut leaves half of one plane on each side, and a face that ends in a whole plane can have very different values.", "The cut breaks 15.4 Cu–S (2.25 to 2.34 Å) and 1.4 Al–S (2.25 Å) bonds per nm², for the two new faces together.", "The slab's two sides differ, so its energy and stress are their means, and any pair of numbers is in the order of the terminations.", "The slab is bare and stoichiometric. A learned potential (PET-OMat) chose its cut and starting positions, from which r²SCAN relaxed it, with its middle held. A reconstruction may have been missed, and no other thickness was tried."], "caution": "Some of these results are doubtful; see the notes after them.", "structure": {"cell": {"a": 3.652, "b": 11.151, "c": 5.334}, "sites": [["Cu", "4d", 0, 0.3305, 0], ["Al", "2a", 0, 0, 0.016], ["S", "2b", 0, 0.5, 0.2587], ["S", "4d", 0, 0.1669, 0.2526]], "relaxed_in": "r²SCAN", "starting_structure": "a calculated one from the Alexandria database", "slab": {"atoms": 60, "thickness_A": 15.2, "surface_cell": {"a": 7.3, "b": 9.92, "gamma": 79.4}}}, "values": {"mean_surface_energy_J_per_m2": 0.74, "work_function_eV": [5.1, 5.93], "mean_tensile_surface_stress_averaged_over_directions_N_per_m": -0.8, "outer_atoms_move_out_from_slab_middle_A": [{"S": {"least": 0.34, "greatest": 0.48}}, {"S": {"least": 0.16, "greatest": 0.41}}]}, "ground_state": {"method": "r²SCAN", "program": "dft", "energy_above_hull_meV_per_atom": 4, "magnetic_order": "none"}, "notes_on_the_results": {"notes": ["Relaxing forms new S–S bonds of 2.07 Å.", "It moves S atoms by up to 2.1 Å, so the values are of a face that has rearranged, and may no longer end as it was cut.", "Another cut of this face gives 0.64 J/m², as the mean of its two sides."]}, "run_times": {"this_property": ["The learned potential PET-OMat, first guess at the structure, which DFT may not use (6 atoms): 10 s on 4 vCPUs (AMD EPYC).", "The learned potential PET-OMat, screening and relaxations of candidate slabs, 3 runs (at most 112 atoms): from 33 s (1 face) to 3.1 min (14 faces) on 16 vCPUs (AMD EPYC), summing to 4.7 min.", "r²SCAN relaxation in a fixed cell, 5 runs (cell with vacuum): from 29 s (18 atoms, 70 k-points, 4 steps) to 4.6 min (60 atoms, 20 k-points, 5 steps) on 16 vCPUs (Intel Xeon), summing to 9.3 min.", "r²SCAN single point, 9 runs: from 28 s (6 atoms, 1,980 k-points) to 3.6 min (60 atoms, 48 k-points, cell with vacuum) on 16 vCPUs, summing to 12 min.", "Together these used 7.0 vCPU-hours.", "These runs were for 5 cuts of its faces together."]}}